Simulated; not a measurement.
{"formula": "NH4In(HPO3)2", "space_group": "P6_3mc", "property": "Pockels effect", "method": {"name": "r²SCAN perturbation theory for χ⁽²⁾, the Raman tensors and the Born charges, and r²SCAN+rVV10 finite displacements for the vibrations at Γ, in a clamped cell at 0 K and at low optical frequency", "program": "The DFT code, with our own scripts for combining those by Veithen, Gonze and Ghosez's formula", "known_error": "In our tests of χ⁽²⁾, from which the electrons' part follows, on 17 crystals with gaps over 1.5 eV in r²SCAN, a main entry was typically 15% from the one measured with infrared light and at worst 3 times it, in NaNO₂, and small entries were far rougher."}, "notes": ["The electrons' response keeps r²SCAN's own gap, which is about 5.0 eV on its k-mesh, though a mesh can miss the band edges. The electrons' part of r doesn't rest on the vibrations, and is given for its own best directions.", "The groups that contain hydrogen are held in one orientation here. In a real crystal such groups often turn or are disordered, which can average their share of the effect away.", "The remaining notes are on the crystal's structure and ground state.", "The gap in r²SCAN+rVV10 is typically 20 to 30% too narrow, by our tests."], "structure": {"cell": {"a": 5.456, "c": 13.004}, "sites": [["N", "2b", "1/3", "2/3", 0], ["H", "2a", 0, 0, 0.2439], ["H", "2b", "1/3", "2/3", 0.4384], ["H", "2b", "1/3", "2/3", 0.9214], ["H", "6c", 0.4354, 0.5646, 0.0266], ["In", "2b", "1/3", "2/3", 0.7013], ["P", "2a", 0, 0, 0.1364], ["P", "2b", "1/3", "2/3", 0.3307], ["O", "6c", 0.1542, 0.8458, 0.5996], ["O", "6c", 0.4886, 0.5114, 0.2998]], "relaxed_in": "r²SCAN+rVV10", "starting_structure": "a measured one from the Crystallography Open Database"}, "values": {"largest_r_pm_per_V": null, "largest_n3r_pm_per_V": null, "largest_n3r_over_the_permittivity_along_the_field_pm_per_V": null, "largest_electrons_part_pm_per_V": 0.16, "refractive_indices_for_light_polarised": {"across c": 1.626, "along c": 1.558}}, "ground_state": {"method": "r²SCAN+rVV10", "program": "dft", "energy_above_hull_meV_per_atom": 12, "magnetic_order": "none"}, "notes_on_the_results": {"notes": ["No r is given. A vibration at Γ is imaginary, at 339i cm⁻¹, so in r²SCAN+rVV10 the crystal would distort, unless zero-point motion or heat holds it. The ions' response is given only at a minimum. That vibration's kinetic energy is 94% H. Moving the atoms along the vibration at 339i cm⁻¹ would lower the space group to P6_3."]}, "run_times": {"this_property": ["r²SCAN DFPT Raman tensors and χ⁽²⁾ with their ground state (32 atoms, 18 k-points, 32-point k-mesh for the density and further k-points of its own for the field's response): 73 s on 16 vCPUs (AMD EPYC).", "r²SCAN+rVV10 finite-difference Γ-point phonons with their ground state (32 atoms, 50 k-points): 2.0 min on 16 vCPUs (AMD EPYC).", "r²SCAN DFPT permittivity and Born charges with their ground state (32 atoms, 50 k-points, further k-points of its own for the field's response): 19 s on 16 vCPUs (AMD EPYC).", "Together these used 56 vCPU-minutes."]}}